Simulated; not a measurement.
{"formula": "BaSb2", "space_group": "P2_1/m", "property": "optical response and colour of a metal", "method": {"name": "r²SCAN+rVV10", "program": "dft", "known_error": "In our tests on 21 metals, its reflectance near 633 nm missed the measured one by 4 percentage points in the median, but by 19 to 28 in copper, TiN and AuAl₂, and in an earlier test by 38 in VN."}, "notes": ["The spectrum is that of independent particles, without local fields or spin–orbit coupling. The free electrons' damping isn't calculated, but taken as 0.1 eV. The transitions between bands are smeared by 0.1 eV, and their lifetimes, which would smooth peaks and dips, are left out.", "A reflectance is a flat surface's at normal incidence, and the colour is that of its mirror reflection in daylight. They and ε are means over polarisations. The film is free-standing and has that mean ε, and the sunlight is AM1.5G. The sphere is far smaller than the wavelength, and a value for a range is a mean over photon energy. The dip is the lowest clear local minimum from 390 to 750 nm, and its place is only rough."], "caution": "The crystal's structure or ground state is in some doubt; see the notes after the results.", "structure": {"cell": {"a": 5.194, "b": 4.388, "c": 9.47, "beta": 101.14}, "sites": [["Ba", "2e", 0.0859, 0.25, 0.2151], ["Sb", "2e", 0.4536, 0.25, 0.8965], ["Sb", "2e", 0.6704, 0.25, 0.4782]], "relaxed_in": "r²SCAN+rVV10", "starting_structure": "a calculated one from the Materials Project"}, "values": {"unscreened_plasma_energy_of_free_electrons_eV": null, "polarisation_of_plasmon_and_onset": "none, as they are those of the mean ε", "lowest_plasmon_eV": null, "interband_onset_eV": null, "reflectance_percent": {"450 nm": 44, "550 nm": 41, "633 nm": 40, "650 nm": 40}, "permittivity_at_633_nm": {"ε1": 11, "ε2": 12}, "dip_in_reflectance": {"wavelength_nm": 650, "reflectance_percent": 40}, "interband_ε2": {"0.5 eV": 7.4, "0.75 eV": 6.4, "1 eV": 6.5, "1.25 eV": 14, "1.5 eV": 14, "2 eV": 13, "3 eV": 16, "5 eV": 8.1}, "colour_CIELAB": {"L*": 71, "a*": 1, "b*": -3, "C*": 3}, "sunlight_absorbed_by_an_opaque_piece_percent": 58, "daylight_through_a_10_nm_film_percent": 31, "width_of_hyperbolic_range_eV": 0.0, "absorption_of_a_small_sphere_in_water_um2_per_um3": {"400 to 700 nm": 11, "700 to 1350 nm": 3.3}, "mean_interband_ε2_from_800_to_2500_nm": 9.7}, "ground_state": {"method": "r²SCAN+rVV10", "program": "dft", "energy_above_hull_meV_per_atom": 0, "magnetic_order": "none"}, "notes_on_the_results": {"notes": ["In this method it is a semimetal, whose few free carriers depend on how the Fermi level is smeared. Their plasma energy comes out about 0.9 eV (1.1 along b, 0.9 at 11° from a and 0.6 at 23° from c), which is too rough to count as a value, and the plasmon gets none either.", "Up to 8 eV, the mean ε₂ of the transitions between bands has local peaks of 15 at 1.4 eV and 17 at 2.9 eV. It is already over 1 at 0.3 eV, the lowest energy that is looked at, so no onset is given.", "At 633 nm, by axis, ε is 8.1 + 10i at 11° from c, 11 + 19i along b and 14 + 7.9i at 22° from a. Depending on the polarisation, the reflectance runs from 36 to 48%, a contrast of 12 points.", "The absorption of a small sphere of it in water has no strong, clear peak between 0.5 and 5 eV, but rises to 66 μm² per μm³ by 5 eV. The sphere's plasmon needs ε₁ near −3.5 and a small ε₂.", "From 3.09 eV to 4.79 eV, ε₁ is negative for one polarisation and positive for another. But to count as hyperbolic it has to be larger in size than ε₂ in both, and no such range is 0.05 eV wide. Within that stretch it comes nearest at 3.60 eV, where ε is −5.9 + 16i along b and 3.8 + 10i at 49° from a.", "The remaining notes are on the crystal's structure and ground state.", "The ground state's bands, in r²SCAN+rVV10, touch or overlap only slightly, and that functional can close a real gap."]}, "run_times": {"this_property": ["r²SCAN+rVV10 single point with independent-particle optics (6 atoms, 280 k-points, 67 empty bands): 15 min on 4 vCPUs (AMD EPYC)."]}}